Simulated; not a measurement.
{"formula": "Pd5CuAu4", "space_group": "P4/mmm", "property": "optical response and colour of a metal", "method": {"name": "r²SCAN", "program": "dft", "known_error": "In our tests on 21 metals, its reflectance near 633 nm missed the measured one by 4 percentage points in the median, but by 19 to 28 in copper, TiN and AuAl₂, and in an earlier test by 38 in VN."}, "notes": ["The spectrum is that of independent particles, without local fields or spin–orbit coupling. The free electrons' damping isn't calculated, but taken as 0.1 eV. The transitions between bands are smeared by 0.1 eV, and their lifetimes, which would smooth peaks and dips, are left out.", "A reflectance is a flat surface's at normal incidence, and the colour is that of its mirror reflection in daylight. They and ε are means over polarisations. The film is free-standing and has that mean ε, and the sunlight is AM1.5G. The sphere is far smaller than the wavelength, and a value for a range is a mean over photon energy.", "r²SCAN puts the filled d bands of Au too high, so any transitions from them begin too low, in a true metal by some tenths of an eV.", "The lowest plasmon is taken as the first energy at which ε₁ rises through zero with an ε₂ under 2, or under 5 if that zero is sharp."], "values": {"unscreened_plasma_energy_of_free_electrons_eV": 6.36, "least_unscreened_plasma_energy_over_polarisations_eV": 5.69, "polarisation_of_plasmon_and_onset": "across c", "lowest_plasmon_eV": null, "interband_onset_eV": null, "reflectance_percent": {"450 nm": 52, "550 nm": 58, "633 nm": 61, "650 nm": 62}, "permittivity_at_633_nm": {"ε1": -7.7, "ε2": 16}, "interband_ε2": {"0.5 eV": 34, "0.75 eV": 31, "1 eV": 27, "1.25 eV": 24, "1.5 eV": 21, "2 eV": 16, "3 eV": 11, "5 eV": 5.1}, "plasmonic_quality_−ε1/ε2_at_633_nm": 0.47, "colour_CIELAB": {"L*": 81, "a*": 1, "b*": 6, "C*": 6}, "sunlight_absorbed_by_an_opaque_piece_percent": 34, "daylight_through_a_10_nm_film_percent": 29, "width_of_hyperbolic_range_eV": 0.0, "absorption_of_a_small_sphere_in_water_um2_per_um3": {"400 to 700 nm": 20, "700 to 1350 nm": 5.1}, "mean_interband_ε2_from_800_to_2500_nm": 27}, "structure": {"cell": {"a": 2.837, "c": 19.349}, "sites": [["Pd", "1a", 0, 0, 0], ["Pd", "2g", 0, 0, 0.2074], ["Pd", "2g", 0, 0, 0.4154], ["Cu", "1d", 0.5, 0.5, 0.5], ["Au", "2h", 0.5, 0.5, 0.1037], ["Au", "2h", 0.5, 0.5, 0.311]], "relaxed_in": "r²SCAN", "starting_structure": "a calculated one from the Alexandria database"}, "ground_state": {"method": "r²SCAN", "program": "dft", "energy_above_hull_meV_per_atom": 14, "magnetic_order": "none"}, "notes_on_the_results": {"notes": ["The free electrons' plasma energy is 6.36 eV (6.7 across c and 5.7 along c). The plasmon is given for light polarised across c, where the crystal conducts best. That polarisation's ε₁ first rises through zero at 7.23 eV, but with an ε₂ of 3.2 that is too damped to count as a plasmon. With such a loss a zero counts only if its width is under a fifth of its energy, and this one's width is 6.03 eV. That polarisation has no plasmon up to 24 eV.", "For light polarised across c, the ε₂ of the transitions between bands is already over 1 at 0.3 eV, the lowest energy that is looked at, so no onset is given.", "The absorption of a small sphere of it in water has no strong, clear peak between 0.5 and 5 eV, but rises to 85 μm² per μm³ by 5 eV. The sphere's plasmon needs ε₁ near −3.5 and a small ε₂.", "From 6.25 eV to 7.22 eV, ε₁ is negative for one polarisation and positive for another. But to count as hyperbolic it has to be larger in size than ε₂ in both, and no such range is 0.05 eV wide. Within that stretch it comes nearest at 6.96 eV, where ε is −0.21 + 3.5i across c and 0.22 + 3.5i along c."]}, "run_times": {"this_property": ["r²SCAN single point with independent-particle optics (10 atoms, 484 k-points, 242-point k-mesh for the optics, 171 bands, k·p interpolation between the k-points): 3.7 min on 4 vCPUs (AMD EPYC)."]}}